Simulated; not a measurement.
{"material": "amorphous Sn₇₂Si₂₈ oxide", "family": "amorphous oxide semiconductors", "design": {"base": "Sn", "second": "Si", "second_percent": 28, "third": null, "third_percent": 0, "fourth": null, "fourth_percent": 0}, "nominal_atomic_percent": {"O": 66.67, "Si": 9.33, "Sn": 24.0}, "method": "One cell of this glass, which learned potentials quenched from the melt and DFT then relaxed. One cell's values scatter about the glass's. Springs kept the hot anions from pairing. So fast a quench leaves more disorder than a real glass has, and the composition may really crystallise or unmix. VASP then calculated the cells in r²SCAN+rVV10 at one k-point, without spin. A cell counts as relaxed if no force is over 0.15 eV/Å. A learned potential proposes how the ions follow a strain or a field, and directions in which it slides are pinned. That can leave one cell's modulus a fifth too high. The moduli are Voigt's averages, an upper bound. Neighbours are counted within 1.32 times the cation's usual distance to its three nearest anions, and their means are over the cations. The mean bond length averages each kind of bond's median. The formation energy is from the elements' crystals and molecules, whose runs had their own cutoff and k-meshes, with no correction. The electrons' responses are plain r²SCAN's. The spectrum is of independent electrons on a finer mesh, with the empty bands raised by HSE06's shift. Tauc's line is fitted where α is 30,000 to 200,000 per cm, and no gap is given where it ends well below the cells' lowest transitions. The index is at 633 nm, from ε∞ in a finite field, with that spectrum's dispersion.", "check_against_measurements": {"summary": "Against measurements on dense films and bulk glasses of oxides and oxynitrides, this method's mean error, and its root-mean-square error in a change, were: density 1% low and 5% (45 cases); Young's modulus 18% low and 21% (29 cases); index 1% high and 3% (34 cases); dielectric constant κ 3% low and 37% (76 cases); Tauc gap 13% low and 23% (31 cases, and 1 with no value). Over amorphous materials of all sorts, they were 1% high and 2% for 50 bond lengths, and 1% high and 13% for 53 coordination numbers. No formation energy or thermal conductivity was compared.", "properties": {"density": {"bar": "met", "least_change_taken_as_resolved": "12%"}, "Young's modulus": {"bar": "missed, with an error in a change of 21% (23% among films), against a bar of 11% and 64% for predicting no change", "least_change_taken_as_resolved": "26%"}, "refractive index": {"bar": "missed, with an error in a change of 4.1% among films, against a bar of 3.5% and 19% for predicting no change", "least_change_taken_as_resolved": "7%"}, "dielectric constant κ": {"bar": "missed, with an error in a change of 37% (45% among films), against a bar of 15% and 90% for predicting no change", "least_change_taken_as_resolved": "57%"}, "mean bond length": {"bar": "missed, with an error in a change of 2.7% among films, against a bar of 2% and 22% for predicting no change", "least_change_taken_as_resolved": "4%"}, "mean coordination number": {"bar": "missed, with an error in a change of 13% (15% among films), against a bar of 10% and 69% for predicting no change", "least_change_taken_as_resolved": "17%"}}}, "atoms_in_the_cell": {"O": 66, "Si": 9, "Sn": 24}, "density_g_per_cm3": 5.289, "youngs_modulus_gpa": 92.749, "mean_coordination": 5.212, "mean_bond_length_angstrom": 1.968, "formation_energy_ev_per_atom": -2.015, "bulk_modulus_gpa": 74.206, "shear_modulus_gpa": 35.902, "failures": [], "structure_from_the_learned_potential": {"cubic_cell_side_angstrom": 10.921, "positions_angstrom": {"O": [[1.331, 3.103, 2.139], [0.55, 9.566, 3.664], [9.168, 7.568, 4.797], [2.973, 2.533, 8.54], [5.436, 1.486, 9.462], [1.659, 7.844, 9.128], [5.616, 1.606, 3.792], [8.623, 1.498, 3.078], [0.189, 6.242, 2.092], [0.048, 9.399, 7.438], [9.38, 9.382, 2.259], [9.644, 5.484, 0.099], [7.931, 7.956, 0.389], [2.365, 4.889, 4.046], [6.154, 8.085, 8.751], [7.439, 4.024, 3.869], [10.086, 3.071, 7.692], [3.08, 5.098, 0.901], [8.388, 7.89, 7.122], [0.806, 0.926, 6.95], [8.65, 0.704, 7.953], [4.681, 2.43, 1.435], [5.246, 7.602, 0.77], [5.825, 5.734, 7.199], [1.715, 2.226, 10.719], [5.809, 3.201, 6.716], [5.838, 8.58, 5.986], [3.831, 8.114, 7.748], [3.06, 9.412, 10.775], [5.298, 10.281, 7.844], [10.8, 1.755, 4.419], [3.708, 9.972, 3.32], [2.312, 0.587, 1.752], [7.798, 3.196, 8.568], [5.916, 8.621, 3.089], [6.651, 5.662, 9.901], [1.763, 3.618, 6.09], [5.174, 10.734, 1.306], [7.162, 2.781, 1.05], [3.458, 5.99, 9.441], [2.163, 10.422, 8.648], [5.934, 5.331, 1.731], [10.646, 6.429, 6.674], [8.098, 0.38, 0.395], [0.325, 9.586, 10.676], [0.98, 4.282, 9.048], [4.925, 4.129, 4.347], [8.957, 5.861, 8.52], [3.889, 7.552, 4.576], [8.744, 6.436, 2.466], [6.363, 6.582, 4.253], [9.026, 10.345, 5.264], [2.425, 6.095, 7.086], [10.743, 0.978, 1.519], [4.758, 3.925, 10.036], [2.266, 9.735, 6.042], [2.58, 7.869, 2.216], [8.802, 9.162, 9.22], [8.29, 2.406, 5.934], [8.369, 5.32, 5.943], [9.845, 2.661, 10.387], [3.026, 1.965, 4.13], [1.157, 7.159, 4.295], [10.74, 4.407, 4.521], [3.675, 1.087, 6.483], [9.558, 3.87, 2.213]], "Si": [[5.459, 7.915, 4.564], [2.819, 7.013, 8.318], [1.293, 1.721, 1.266], [9.726, 5.382, 1.664], [1.3, 10.334, 7.158], [5.31, 8.709, 7.554], [9.138, 6.725, 6.197], [8.637, 2.238, 7.483], [1.712, 9.272, 9.906]], "Sn": [[4.9, 5.795, 10.9], [4.005, 0.953, 2.683], [4.078, 9.037, 1.499], [6.151, 1.213, 0.291], [9.959, 0.057, 3.657], [6.897, 7.149, 2.073], [5.965, 3.466, 2.646], [1.146, 2.679, 7.706], [7.846, 7.31, 9.25], [9.784, 4.333, 9.388], [2.371, 8.838, 4.317], [1.379, 3.052, 4.121], [9.083, 2.105, 1.157], [9.166, 3.142, 4.334], [9.242, 9.599, 0.195], [1.171, 5.602, 5.695], [2.165, 5.972, 2.46], [10.334, 7.853, 3.314], [4.591, 2.378, 5.39], [2.686, 3.867, 10.118], [4.008, 0.711, 8.357], [9.07, 9.83, 7.185], [6.466, 4.972, 5.477], [6.082, 4.237, 8.477]]}}, "structure_relaxed_by_dft": {"cubic_cell_side_angstrom": 10.929, "positions_angstrom": {"O": [[1.333, 3.112, 2.137], [0.548, 9.582, 3.672], [9.202, 7.563, 4.831], [2.983, 2.529, 8.536], [5.436, 1.486, 9.473], [1.661, 7.837, 9.146], [5.62, 1.609, 3.795], [8.627, 1.505, 3.077], [0.192, 6.256, 2.092], [0.035, 9.403, 7.434], [9.385, 9.382, 2.263], [9.653, 5.501, 0.095], [7.924, 7.959, 0.398], [2.372, 4.895, 4.042], [6.146, 8.073, 8.77], [7.445, 4.033, 3.867], [10.095, 3.069, 7.706], [3.087, 5.101, 0.895], [8.392, 7.889, 7.137], [0.807, 0.931, 6.952], [8.644, 0.702, 7.948], [4.678, 2.437, 1.433], [5.23, 7.603, 0.784], [5.826, 5.741, 7.205], [1.739, 2.223, 10.723], [5.813, 3.199, 6.725], [5.842, 8.585, 6.0], [3.824, 8.129, 7.758], [3.061, 9.43, 10.775], [5.309, 10.283, 7.873], [10.81, 1.758, 4.413], [3.699, 9.984, 3.315], [2.313, 0.592, 1.76], [7.806, 3.201, 8.575], [5.932, 8.637, 3.099], [6.663, 5.665, 9.908], [1.761, 3.62, 6.097], [5.175, 10.743, 1.301], [7.167, 2.782, 1.049], [3.47, 5.986, 9.436], [2.146, 10.419, 8.653], [5.95, 5.332, 1.721], [10.663, 6.393, 6.711], [8.103, 0.379, 0.393], [0.313, 9.586, 10.681], [0.992, 4.29, 9.064], [4.923, 4.137, 4.351], [8.959, 5.867, 8.518], [3.891, 7.574, 4.576], [8.754, 6.452, 2.474], [6.359, 6.587, 4.252], [9.049, 10.353, 5.273], [2.437, 6.101, 7.078], [10.751, 0.987, 1.511], [4.772, 3.925, 10.045], [2.264, 9.741, 6.049], [2.576, 7.87, 2.207], [8.798, 9.17, 9.235], [8.303, 2.42, 5.93], [8.373, 5.314, 5.957], [9.854, 2.679, 10.397], [3.026, 1.969, 4.138], [1.156, 7.173, 4.313], [10.752, 4.418, 4.519], [3.708, 1.073, 6.483], [9.563, 3.882, 2.213]], "Si": [[5.466, 7.929, 4.568], [2.821, 7.014, 8.32], [1.294, 1.724, 1.263], [9.735, 5.397, 1.666], [1.291, 10.342, 7.161], [5.31, 8.708, 7.566], [9.155, 6.711, 6.235], [8.641, 2.243, 7.485], [1.705, 9.276, 9.911]], "Sn": [[4.909, 5.802, 10.903], [4.009, 0.958, 2.686], [4.069, 9.051, 1.497], [6.16, 1.212, 0.292], [9.961, 0.062, 3.657], [6.897, 7.155, 2.081], [5.967, 3.474, 2.646], [1.147, 2.683, 7.714], [7.85, 7.314, 9.259], [9.804, 4.349, 9.39], [2.368, 8.852, 4.321], [1.379, 3.056, 4.123], [9.092, 2.116, 1.156], [9.176, 3.155, 4.328], [9.241, 9.602, 0.2], [1.177, 5.609, 5.693], [2.167, 5.972, 2.449], [10.339, 7.862, 3.334], [4.595, 2.385, 5.393], [2.705, 3.861, 10.119], [4.007, 0.699, 8.365], [9.069, 9.834, 7.192], [6.472, 4.978, 5.48], [6.093, 4.241, 8.48]]}}, "run_times": ["melt and quench on the learned potential PET-MAD-S 1.6 (with VASP's single points, to correct its pressure), 6 runs (99 to 102 atoms): 1,942 to 5,377 s each on 16 vCPUs (AMD EPYC, Intel Xeon).", "r²SCAN+rVV10 relaxation in VASP, 6 runs (99 to 102 atoms): 402 to 902 s each on 16 vCPUs (AMD EPYC, Intel Xeon).", "r²SCAN response to a field in VASP, 4 runs (99 to 102 atoms): 2,059 to 3,218 s each on 16 vCPUs (AMD EPYC).", "r²SCAN response to a field in VASP (again, by damped steps, as the Born charges had missed their sum rule) (99 atoms): 6,279 s on 16 vCPUs (AMD EPYC).", "r²SCAN+rVV10 force constants in VASP, 4 runs (99 to 102 atoms): 574 to 1,576 s each on 16 vCPUs (AMD EPYC, Intel Xeon).", "r²SCAN+rVV10 elastic constants in VASP, 6 runs (99 to 102 atoms): 1,230 to 1,705 s each on 16 vCPUs (AMD EPYC).", "HSE06 levels in VASP, 4 runs (99 to 102 atoms): 182 to 428 s each on 16 vCPUs (AMD EPYC, Intel Xeon).", "r²SCAN optical spectrum in VASP, 4 runs (99 to 102 atoms): 1,129 to 2,449 s each on 16 vCPUs (AMD EPYC, Intel Xeon)."]}